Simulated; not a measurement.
{"subject": "A step of wet etching: the Si–O bond of Si(OH)₂F–OSi(OH)₃, attacked in water by HF₂⁻ with NH₄⁺, with 3 further water molecules", "context": "The cluster is a free molecule that stands for one site of SiO₂, with no lattice to hold it. The etchant is met in buffered HF. Clusters and etchants are crossed systematically, so this needn't be a workable etch, and one step's rate isn't a film's etch rate.", "cluster_smiles": "O[Si](O)(O)[O:2][Si:1](O)(O)F", "etchant_smiles": "[F-:3].F.[NH4+]", "numbered_atoms": "1 is the centre, 2 leaves it, and 3 or an atom like it attacks. Protons on N, O, S and halogens are free to move, so the names are of the starting forms.", "total_charge": 0, "method": {"search": "A learned potential (OrbMol-v2), with a correction for the solvent that we fitted to DFT, searched at random for the complexes, intermediates and saddles, with protons passing directly or by way of the other molecules. It kept only paths on which the named etchant breaks the named bond, though a water may bind the centre too, and which leave the cluster's other bonds whole. So an attack by another of the molecules, on another bond or on a capping group may be faster. Most of that search ran on a quicker network that we taught to copy the potential, which then refined the lowest. All structures are closed shells, so no path by way of radicals, or of the solid's own electrons and holes, was searched.", "structures_and_vibrations": "B3LYP-D4 in PySCF, in a C-PCM continuum of water with SMD's radii (but at least 2 Å for metals), then converged the lowest candidates, followed each saddle downhill to both its ends by relaxations in short steps, and gave the vibrations, by differences of its forces. Its basis is def2-SVP on H to F, and def2-TZVP on heavier atoms without the main groups' f functions, with diffuse functions on N, chalcogens and halogens. Every structure, vibration and energy here is from DFT or beyond. ", "energies": "Final energies are single points by PySCF, in the def2-TZVPD basis with density fitting, in SMD's continuum of water at 25 °C, with SMD18's radii for Br and I and at least 2 Å for each metal. Elements past Kr have def2's scalar-relativistic core potentials, and there is no other relativity, no spin–orbit coupling and no counterpoise correction. The second continuum is C-PCM, with 1.2 times the van der Waals radii (1.32 Å for H, and at least 2.4 Å for metals) and no surface tensions. The values in a vacuum are on the same structures. There most ions with two or more negative charges don't bind their last electrons, which only the basis holds in. CCSD(T) is a composite estimate of its basis limit in a vacuum, with ωB97M-V's solvation energy added: Hartree–Fock in quadruple zeta, MP2's correlation extrapolated from triple and quadruple zeta (both by PySCF), and Psi4's DLPNO-CCSD(T) less its local MP2 in triple zeta, with its normal cut-offs, but for a tight one on pairs and looser ones on triples. The bases are jun-cc-pV(n+d)Z for H, B to F and Al to Cl, cc-pwCVnZ for the d block, and aug-cc-pwCVnZ less its highest diffuse shell for the heavier p block, with core potentials from Cu on. The d block's outer cores and the heavier p block's d shells are correlated, and other cores are frozen. On 14 small reactions of ours, the local approximation was 0.014 eV (0.6% of their mean size) from canonical CCSD(T) on average, and at most 0.04 eV (3%), and bound every complex a little too weakly.", "charges_and_bond_orders": "Charges, Wiberg's bond orders (both in intrinsic atomic orbitals) and frontier levels are ωB97M-V's in SMD. Atoms are numbered by their lines in that point's own structure, and angles are in degrees.", "free_energies": "A free energy adds to each method's energy the zero-point and thermal terms of a rigid rotor and harmonic oscillator, with Grimme's free-rotor entropy for soft modes, at 1 mol/L. Each state is the lowest arrangement that was found for it, with no symmetry number or entropy of conformers, so values are for one bond. Changes of conformer and of hydrogen bonds, the moves of protons away from an intermediate's centre or within the reactants' and products' complexes, and a metal's uptake of water are all taken to be fast.", "barriers_and_rates": "The barrier is the largest rise in free energy along the path, from the separate reactants, their complex, or any intermediate that is reached before that rise's top. B3LYP-D4, with estimated thermal terms, judges which minima off the path are so reached. But where such a minimum seemed deep enough to raise the barrier, and its way in lay within about 30 kJ/mol of that top, ωB97M-V at 25 °C settles it for all methods. Every method's barrier is along the path that is lowest by ωB97M-V, which needn't be its own lowest. Rates are Eyring's, with no tunnelling or recrossing. The continuum is that of pure water at 25 °C at every temperature, which is a rough stand-in for a hot or concentrated bath, and its own entropy is counted in the energy. Bringing molecules together costs a gas's entropy here, so a barrier from the separate reactants probably grows too fast with temperature, by roughly 15 kJ/mol in 100 K, and these rates give no reliable activation energy."}, "known_errors": "These calculations missed their check against measurements, in every method. On 31 measured rates of molecules in water, ωB97M-V's barriers are 13 kJ/mol (17%) off on average, which is over a hundredfold in rate. It orders 49 of 53 clearly different pairs of molecules' rates rightly, but its differences are about as far off as the measured ones are large. Against 19 etch rates of Si, Ge and their compounds, each taken as one site's barrier, it's 27 kJ/mol (30%) off, and orders only 16 of 21 clear pairs rightly, so it doesn't predict selectivities. Its 22 activation energies are 30 kJ/mol (51%) too low on average. No molecule tested an oxidation, fluoride's attack on Si, or any bond of Si or Ge but Si–O, and nothing tested HfO₂, ZrO₂, a low-k film or any III–V compound but AlN. For Si–O bonds, ωB97M-V's barriers are 13 kJ/mol (19%) too high on average for four methylsiloxanes with H₃O⁺ and OH⁻, but 30 (30%) too low against six etch rates of silica. In our own tests, three new searches in place of the one, with an earlier and less thorough way of following them up, moved 102 barriers by 4 kJ/mol (6%) on average, 13 of them by over 10, and by at most 26. Converging and vibrating the structures again in a triple-zeta basis on every atom moved 21 smaller cases' barriers by 1.2 kJ/mol (1.4%) on average, and by at most 4. The forces leave out the grid's response. Adding it, on a finer grid, moved 34 structures' free energies by 0.3 kJ/mol on average (0.4% of a typical barrier), and by at most 3.", "separate_reactants": {"about": "The zero of every level is the cluster alone at 1 mol/L, and the etchant together with its waters at 1 mol/L, each in the continuum. That leaves out the coming together of HF₂⁻ and NH₄⁺ from a dilute bath, whose free energy is +11 kJ/mol by ωB97M-V at 1 mol/L, from three waters round each.", "cluster": {"centre": "Si6", "centre's_charge": 2.04, "centre's_neighbours": [{"atoms": "Si6–O5", "group": "O(Si), which leaves", "length_ang": 1.609, "bond_order": 0.73, "charge": -1.03, "hydrogen_bonds_accepted": 0}, {"atoms": "Si6–O7", "group": "OH", "length_ang": 1.621, "bond_order": 0.78, "charge": -0.91, "hydrogen_bonds_accepted": 0, "angle_from_the_leaving_atom": 114}, {"atoms": "Si6–O8", "group": "OH", "length_ang": 1.618, "bond_order": 0.78, "charge": -0.91, "hydrogen_bonds_accepted": 0, "angle_from_the_leaving_atom": 109}, {"atoms": "Si6–F9", "group": "F", "length_ang": 1.608, "bond_order": 0.63, "charge": -0.58, "hydrogen_bonds_accepted": 0, "angle_from_the_leaving_atom": 106}], "highest_filled_eV": -11.588, "lowest_empty_eV": 0.46, "imaginary_modes_counted_as_real_per_cm": ["20i"]}, "etchant_with_its_waters": {"molecules": "HF₂⁻ + NH₄⁺ + 3 H₂O", "highest_filled_eV": -11.541}}, "mechanism": "associative: the centre takes a new group, and the bond breaks afterwards", "lowest_path_found": [{"point": "the reactants' complex", "molecules": "Si₂H₅O₆F + HF₂⁻ + NH₄⁺ + 3 H₂O", "free_energy_at_25_C_kJ_per_mol": {"ωB97M-V": 6.0, "PBE0-D3(BJ)": -2.9, "r²SCAN-D4": -5.5, "LC-ωPBE-D3(BJ)": 7.4, "ωB97M-V in C-PCM": 3.0}, "energy_without_thermal_terms_by_ωB97M-V_kJ_per_mol": -73.2, "centre": "Si6", "centre's_charge": 2.01, "centre's_neighbours": [{"atoms": "Si6–O5", "group": "O(Si), which leaves", "length_ang": 1.618, "bond_order": 0.73, "charge": -1.03, "hydrogen_bonds_accepted": 0}, {"atoms": "Si6–O7", "group": "OH", "length_ang": 1.614, "bond_order": 0.81, "charge": -0.94, "hydrogen_bonds_accepted": 0, "angle_from_the_leaving_atom": 112}, {"atoms": "Si6–O8", "group": "OH", "length_ang": 1.627, "bond_order": 0.76, "charge": -0.92, "hydrogen_bonds_accepted": 1, "angle_from_the_leaving_atom": 112}, {"atoms": "Si6–F9", "group": "F", "length_ang": 1.607, "bond_order": 0.62, "charge": -0.59, "hydrogen_bonds_accepted": 0, "angle_from_the_leaving_atom": 107}]}, {"point": "saddle 1", "what": "Between the two ends of its descents, Si6–F10 forms.", "unstable_mode_per_cm": "179i", "that_mode_mostly_changes": ["Si6–F10"], "free_energy_at_25_C_kJ_per_mol": {"ωB97M-V": 25.7, "PBE0-D3(BJ)": 23.7, "r²SCAN-D4": 13.3, "LC-ωPBE-D3(BJ)": 27.4, "ωB97M-V in C-PCM": 33.8}, "energy_without_thermal_terms_by_ωB97M-V_kJ_per_mol": -57.4, "centre": "Si6", "centre's_charge": 1.97, "centre's_neighbours": [{"atoms": "Si6–O5", "group": "O(Si), which leaves", "length_ang": 1.626, "bond_order": 0.71, "charge": -1.02, "hydrogen_bonds_accepted": 0}, {"atoms": "Si6–O7", "group": "OH", "length_ang": 1.648, "bond_order": 0.72, "charge": -0.88, "hydrogen_bonds_accepted": 1, "angle_from_the_leaving_atom": 115}, {"atoms": "Si6–O8", "group": "OH", "length_ang": 1.634, "bond_order": 0.77, "charge": -0.9, "hydrogen_bonds_accepted": 0, "angle_from_the_leaving_atom": 117}, {"atoms": "Si6–F9", "group": "F", "length_ang": 1.633, "bond_order": 0.58, "charge": -0.61, "hydrogen_bonds_accepted": 0, "angle_from_the_leaving_atom": 102}, {"atoms": "Si6–F10", "group": "F", "length_ang": 2.287, "bond_order": 0.18, "charge": -0.66, "hydrogen_bonds_accepted": 2, "angle_from_the_leaving_atom": 83}]}, {"point": "intermediate 1", "what": "an adduct", "molecules": "Si₂H₅O₆F₂⁻ + F⁻ + NH₄⁺ + H₃O⁺ + 2 H₂O", "free_energy_at_25_C_kJ_per_mol": {"ωB97M-V": 10.7, "PBE0-D3(BJ)": 8.7, "r²SCAN-D4": -2.3, "LC-ωPBE-D3(BJ)": 13.6, "ωB97M-V in C-PCM": 19.2}, "energy_without_thermal_terms_by_ωB97M-V_kJ_per_mol": -81.6, "centre": "Si6", "centre's_charge": 1.95, "centre's_neighbours": [{"atoms": "Si6–O5", "group": "O(Si), which leaves", "length_ang": 1.652, "bond_order": 0.67, "charge": -1.02, "hydrogen_bonds_accepted": 0}, {"atoms": "Si6–O7", "group": "OH", "length_ang": 1.691, "bond_order": 0.66, "charge": -0.87, "hydrogen_bonds_accepted": 1, "angle_from_the_leaving_atom": 117}, {"atoms": "Si6–O8", "group": "OH", "length_ang": 1.664, "bond_order": 0.73, "charge": -0.91, "hydrogen_bonds_accepted": 0, "angle_from_the_leaving_atom": 120}, {"atoms": "Si6–F9", "group": "F", "length_ang": 1.712, "bond_order": 0.47, "charge": -0.62, "hydrogen_bonds_accepted": 1, "angle_from_the_leaving_atom": 94}, {"atoms": "Si6–F10", "group": "F", "length_ang": 1.755, "bond_order": 0.45, "charge": -0.63, "hydrogen_bonds_accepted": 1, "angle_from_the_leaving_atom": 90}]}, {"point": "saddle 2", "what": "Between the two ends of its descents, H26 moves from F11 to O13 and H30 moves from O13 to O5.", "unstable_mode_per_cm": "586i", "that_mode_mostly_changes": ["O13–H30", "O5–H30"], "free_energy_at_25_C_kJ_per_mol": {"ωB97M-V": 39.0, "PBE0-D3(BJ)": 35.9, "r²SCAN-D4": 25.5, "LC-ωPBE-D3(BJ)": 41.0, "ωB97M-V in C-PCM": 41.9}, "energy_without_thermal_terms_by_ωB97M-V_kJ_per_mol": -40.2, "note": "By ωB97M-V, with the thermal terms, it lies under a neighbouring minimum, and so is no barrier from that side.", "centre": "Si6", "centre's_charge": 1.97, "centre's_neighbours": [{"atoms": "Si6–O5", "group": "OH(Si), which leaves", "length_ang": 1.877, "bond_order": 0.41, "charge": -0.92, "hydrogen_bonds_accepted": 0}, {"atoms": "Si6–O7", "group": "OH", "length_ang": 1.668, "bond_order": 0.69, "charge": -0.9, "hydrogen_bonds_accepted": 1, "angle_from_the_leaving_atom": 87}, {"atoms": "Si6–O8", "group": "OH", "length_ang": 1.644, "bond_order": 0.76, "charge": -0.93, "hydrogen_bonds_accepted": 0, "angle_from_the_leaving_atom": 92}, {"atoms": "Si6–F9", "group": "F", "length_ang": 1.69, "bond_order": 0.52, "charge": -0.64, "hydrogen_bonds_accepted": 0, "angle_from_the_leaving_atom": 176}, {"atoms": "Si6–F10", "group": "F", "length_ang": 1.638, "bond_order": 0.58, "charge": -0.6, "hydrogen_bonds_accepted": 0, "angle_from_the_leaving_atom": 86}], "other_changing_bonds": [{"atoms": "O5–H30", "length_ang": 1.183, "bond_order": 0.43}, {"atoms": "F11–H26", "length_ang": 1.466, "bond_order": 0.18}, {"atoms": "O13–H26", "length_ang": 1.027, "bond_order": 0.65}, {"atoms": "O13–H30", "length_ang": 1.239, "bond_order": 0.39}]}, {"point": "intermediate 2", "what": "an adduct", "molecules": "Si₂H₆O₆F₂ + F⁻ + NH₄⁺ + 3 H₂O", "free_energy_at_25_C_kJ_per_mol": {"ωB97M-V": 39.0, "PBE0-D3(BJ)": 38.3, "r²SCAN-D4": 29.0, "LC-ωPBE-D3(BJ)": 43.7, "ωB97M-V in C-PCM": 39.1}, "energy_without_thermal_terms_by_ωB97M-V_kJ_per_mol": -47.2, "centre": "Si6", "centre's_charge": 1.98, "centre's_neighbours": [{"atoms": "Si6–O5", "group": "OH(Si), which leaves", "length_ang": 1.927, "bond_order": 0.37, "charge": -0.88, "hydrogen_bonds_accepted": 0}, {"atoms": "Si6–O7", "group": "OH", "length_ang": 1.658, "bond_order": 0.72, "charge": -0.9, "hydrogen_bonds_accepted": 0, "angle_from_the_leaving_atom": 84}, {"atoms": "Si6–O8", "group": "OH", "length_ang": 1.649, "bond_order": 0.73, "charge": -0.91, "hydrogen_bonds_accepted": 1, "angle_from_the_leaving_atom": 91}, {"atoms": "Si6–F9", "group": "F", "length_ang": 1.676, "bond_order": 0.54, "charge": -0.63, "hydrogen_bonds_accepted": 0, "angle_from_the_leaving_atom": 175}, {"atoms": "Si6–F10", "group": "F", "length_ang": 1.63, "bond_order": 0.6, "charge": -0.6, "hydrogen_bonds_accepted": 0, "angle_from_the_leaving_atom": 85}]}, {"point": "saddle 3", "what": "Between the two ends of its descents, Si6–O5 breaks.", "unstable_mode_per_cm": "112i", "that_mode_mostly_changes": ["O5–Si6"], "free_energy_at_25_C_kJ_per_mol": {"ωB97M-V": 41.6, "PBE0-D3(BJ)": 43.4, "r²SCAN-D4": 34.5, "LC-ωPBE-D3(BJ)": 50.1, "ωB97M-V in C-PCM": 41.1}, "energy_without_thermal_terms_by_ωB97M-V_kJ_per_mol": -42.8, "centre": "Si6", "centre's_charge": 2.01, "centre's_neighbours": [{"atoms": "Si6–O5", "group": "OH(Si), which leaves", "length_ang": 2.26, "bond_order": 0.2, "charge": -0.89, "hydrogen_bonds_accepted": 0}, {"atoms": "Si6–O7", "group": "OH", "length_ang": 1.637, "bond_order": 0.75, "charge": -0.89, "hydrogen_bonds_accepted": 0, "angle_from_the_leaving_atom": 79}, {"atoms": "Si6–O8", "group": "OH", "length_ang": 1.624, "bond_order": 0.77, "charge": -0.91, "hydrogen_bonds_accepted": 1, "angle_from_the_leaving_atom": 85}, {"atoms": "Si6–F9", "group": "F", "length_ang": 1.639, "bond_order": 0.58, "charge": -0.61, "hydrogen_bonds_accepted": 0, "angle_from_the_leaving_atom": 175}, {"atoms": "Si6–F10", "group": "F", "length_ang": 1.61, "bond_order": 0.62, "charge": -0.58, "hydrogen_bonds_accepted": 0, "angle_from_the_leaving_atom": 80}]}, {"point": "the products' complex", "molecules": "SiH₂O₂F₃⁻ + SiH₄O₄ + NH₄⁺ + 3 H₂O", "free_energy_at_25_C_kJ_per_mol": {"ωB97M-V": -12.3, "PBE0-D3(BJ)": -7.4, "r²SCAN-D4": -16.2, "LC-ωPBE-D3(BJ)": -1.2, "ωB97M-V in C-PCM": -10.5}, "energy_without_thermal_terms_by_ωB97M-V_kJ_per_mol": -99.1, "centre": "Si6", "centre's_charge": 1.99, "centre's_neighbours": [{"atoms": "Si6–O5", "group": "OH(Si), which leaves", "length_ang": 4.329, "bond_order": 0, "charge": -0.92, "hydrogen_bonds_accepted": 1}, {"atoms": "Si6–O7", "group": "OH", "length_ang": 1.666, "bond_order": 0.69, "charge": -0.89, "hydrogen_bonds_accepted": 1}, {"atoms": "Si6–O8", "group": "OH", "length_ang": 1.669, "bond_order": 0.7, "charge": -0.9, "hydrogen_bonds_accepted": 1}, {"atoms": "Si6–F9", "group": "F", "length_ang": 1.64, "bond_order": 0.59, "charge": -0.6, "hydrogen_bonds_accepted": 0}, {"atoms": "Si6–F10", "group": "F", "length_ang": 1.715, "bond_order": 0.49, "charge": -0.64, "hydrogen_bonds_accepted": 1}, {"atoms": "Si6–F11", "group": "F", "length_ang": 1.722, "bond_order": 0.48, "charge": -0.62, "hydrogen_bonds_accepted": 1}]}], "barrier": {"at_25_C_kJ_per_mol": {"ωB97M-V": 41.6, "PBE0-D3(BJ)": 46.3, "r²SCAN-D4": 40.0, "LC-ωPBE-D3(BJ)": 50.1, "ωB97M-V in C-PCM": 41.9}, "range_over_the_methods_kJ_per_mol": 10.1, "that_range_as_percent_of_ωB97M-V's_barrier": 24, "by_ωB97M-V_it_runs": "from the separate reactants to saddle 3", "its_parts_by_ωB97M-V_kJ_per_mol": {"energy_in_a_vacuum": -49.0, "the_continuum": 6.2, "zero_point_energy": 20.5, "thermal_enthalpy": -6.7, "minus_T_times_entropy": 70.5}, "the_same_rise_by_the_structures'_B3LYP-D4_kJ_per_mol": 42.3}, "rates": [{"celsius": 25, "barrier_by_ωB97M-V_kJ_per_mol": 41.6, "log10_of_the_rate_per_second_with_1_mol_per_L_of_etchant_with_its_parts_together": {"ωB97M-V": 5.5, "PBE0-D3(BJ)": 4.7, "r²SCAN-D4": 5.8, "LC-ωPBE-D3(BJ)": 4.0, "ωB97M-V in C-PCM": 5.4}}, {"celsius": 80, "barrier_by_ωB97M-V_kJ_per_mol": 54.3, "log10_of_the_rate_per_second_with_1_mol_per_L_of_etchant_with_its_parts_together": {"ωB97M-V": 4.8, "PBE0-D3(BJ)": 4.6, "r²SCAN-D4": 5.9, "LC-ωPBE-D3(BJ)": 3.6, "ωB97M-V in C-PCM": 4.7}}], "another_path": {"mechanism": "associative: the centre takes a new group, and the bond breaks afterwards", "points": ["the reactants' complex", "saddle 1", "intermediate 1", {"point": "saddle 4", "what": "Between the two ends of its descents, Si6–O5 breaks and H30 moves from O13 to O5.", "unstable_mode_per_cm": "412i", "that_mode_mostly_changes": ["O13–H30", "O5–H30"], "free_energy_at_25_C_kJ_per_mol": {"ωB97M-V": 48.9, "PBE0-D3(BJ)": 45.5, "r²SCAN-D4": 34.8, "LC-ωPBE-D3(BJ)": 53.0, "ωB97M-V in C-PCM": 51.0}, "energy_without_thermal_terms_by_ωB97M-V_kJ_per_mol": -34.6, "centre": "Si6", "centre's_charge": 1.97, "centre's_neighbours": [{"atoms": "Si6–O5", "group": "OH(Si), which leaves", "length_ang": 1.984, "bond_order": 0.35, "charge": -0.92, "hydrogen_bonds_accepted": 0}, {"atoms": "Si6–O7", "group": "OH", "length_ang": 1.648, "bond_order": 0.74, "charge": -0.91, "hydrogen_bonds_accepted": 1, "angle_from_the_leaving_atom": 89}, {"atoms": "Si6–O8", "group": "OH", "length_ang": 1.646, "bond_order": 0.75, "charge": -0.91, "hydrogen_bonds_accepted": 0, "angle_from_the_leaving_atom": 90}, {"atoms": "Si6–F9", "group": "F", "length_ang": 1.671, "bond_order": 0.54, "charge": -0.64, "hydrogen_bonds_accepted": 0, "angle_from_the_leaving_atom": 175}, {"atoms": "Si6–F10", "group": "F", "length_ang": 1.631, "bond_order": 0.59, "charge": -0.6, "hydrogen_bonds_accepted": 0, "angle_from_the_leaving_atom": 84}], "other_changing_bonds": [{"atoms": "O5–H30", "length_ang": 1.15, "bond_order": 0.47}, {"atoms": "O13–H30", "length_ang": 1.282, "bond_order": 0.36}]}, "the products' complex"], "barrier_at_25_C_kJ_per_mol": {"ωB97M-V": 48.9, "PBE0-D3(BJ)": 48.5, "r²SCAN-D4": 40.3, "LC-ωPBE-D3(BJ)": 53.0, "ωB97M-V in C-PCM": 51.0}}, "net_reaction": {"about": "That bond's reaction with the neutral reagent, between separate molecules in the continuum with no explicit water, each at 1 mol/L but for water, which is pure. Against eight measured equilibria, ωB97M-V's net reactions are 28 kJ/mol (109%) too favourable for the four in which HF replaces a borate's OH, and 6 (47%) off on average for the rest. Against the NBS tables (Wagman et al., J. Phys. Chem. Ref. Data 11, Suppl. 2, 1982), ωB97M-V in SMD hydrates a lone HF 14 kJ/mol (43%) too weakly, and a water 4 kJ/mol (16%) too strongly, which by itself makes the side with HF too high.", "smiles": "F + O[Si](O)(O)O[Si](O)(O)F >> O[Si](O)(F)F + O[Si](O)(O)O", "free_energy_at_25_C_kJ_per_mol": {"ωB97M-V": -26.9, "PBE0-D3(BJ)": -25.4, "r²SCAN-D4": -29.9, "LC-ωPBE-D3(BJ)": -23.7, "CCSD(T)": -26.3, "ωB97M-V in C-PCM": -23.3}, "energy_without_thermal_terms_by_ωB97M-V_kJ_per_mol": -18.4}, "other_saddles_or_held_points": {"about": "These are the structures' own B3LYP-D4 energies, with no thermal terms, above the reactants' complex. None is on the paths above.", "list": [{"between": ["the products' complex", "an adduct"], "is_a_saddle": true, "energy_kJ_per_mol": 59.8, "changing_bonds_ang": ["O–Si 2.47"]}, {"between": ["an adduct", "an adduct"], "is_a_saddle": true, "energy_kJ_per_mol": 60.1, "changing_bonds_ang": ["O–H 1.20", "O–H 1.22"]}, {"between": ["intermediate 1", "an adduct"], "is_a_saddle": true, "energy_kJ_per_mol": 71.4, "changing_bonds_ang": ["Si–F 2.17", "F–H 1.12", "O–H 1.23"]}]}, "starts_in_the_search": 10029, "series": ["Si–OSi(OH)₃, with OH or F on the centre, in which what changes is the number of F groups on the centre", "M(OH)₂F–OM(OH)₃, in which what changes is the element M", "Si(OH)₂F–OSi(OH)₃ with each etchant"], "structures_ang": {"the separate cluster": ["O -1.373 -2.008 1.056", "Si -1.193 -0.834 -0.059", "O -0.459 -1.336 -1.431", "O -2.723 -0.322 -0.278", "O -0.245 0.373 0.488", "Si 1.176 1.127 0.499", "O 1.483 1.993 -0.837", "O 2.341 0.025 0.709", "F 1.125 2.130 1.755", "H -0.593 -2.498 1.358", "H -0.848 -2.066 -1.935", "H -2.898 0.391 -0.910", "H 0.929 2.752 -1.075", "H 3.277 0.275 0.660"], "the reactants' complex": ["O -2.095 2.029 -0.192", "Si -1.722 0.464 -0.386", "O -0.723 0.179 -1.657", "O -3.136 -0.299 -0.633", "O -0.982 -0.114 0.963", "Si 0.029 -1.226 1.563", "O -0.289 -2.709 1.011", "O 1.584 -0.798 1.350", "F -0.155 -1.225 3.159", "F -0.102 3.784 -0.134", "F 2.008 2.859 -0.042", "N 2.467 1.754 2.397", "O -2.363 -2.936 -0.656", "O 1.881 0.423 -1.006", "O -1.000 -2.304 -2.894", "H -1.365 2.694 -0.163", "H 2.011 1.368 -0.728", "H -3.077 -1.284 -0.637", "H -1.087 -2.864 0.431", "H 1.818 -0.447 0.445", "H 0.255 0.288 -1.515", "H 2.322 2.278 1.500", "H 3.442 1.836 2.703", "H 1.852 2.131 3.126", "H 2.231 0.758 2.223", "H -1.934 -2.888 -1.552", "H 0.872 3.360 -0.093", "H 2.567 0.224 -1.661", "H -2.915 -3.733 -0.650", "H -0.882 -1.384 -2.562", "H -1.515 -2.214 -3.711"], "saddle 1": ["O 2.435 -1.396 -0.939", "Si 1.779 0.099 -0.979", "O 0.788 0.217 -2.258", "O 3.005 1.188 -1.048", "O 0.976 0.436 0.400", "Si 0.775 0.029 1.961", "O -0.024 -1.387 2.228", "O 0.665 1.259 3.032", "F 2.268 -0.493 2.367", "F -1.370 0.716 1.563", "F -1.377 1.592 -2.097", "N -0.826 2.999 0.128", "O -2.351 -0.064 -0.586", "O -1.524 -2.383 -1.354", "O 0.620 -3.140 0.159", "H 1.854 -2.129 -0.622", "H -1.206 -2.297 -2.267", "H 3.500 1.277 -1.876", "H -0.988 -1.309 2.144", "H -0.197 1.703 3.043", "H -0.026 0.796 -2.226", "H -1.402 3.830 0.297", "H -1.012 2.610 -0.829", "H 0.164 3.250 0.219", "H -1.061 2.245 0.810", "H -1.954 0.197 0.325", "H -1.978 0.632 -1.273", "H -0.744 -2.710 -0.839", "H -1.999 -0.985 -0.857", "H 0.798 -4.073 0.356", "H 0.414 -2.707 1.018"], "intermediate 1": ["O 2.455 -1.315 -0.939", "Si 1.624 0.089 -0.928", "O 0.445 -0.021 -2.064", "O 2.689 1.292 -1.266", "O 0.992 0.492 0.499", "Si 0.286 0.151 1.953", "O -1.396 -0.024 1.957", "O 1.223 0.010 3.322", "F 0.399 -1.543 1.736", "F 0.080 1.867 2.257", "F -1.735 1.322 -1.586", "N -0.614 3.229 -0.077", "O -2.488 -0.626 -0.352", "O -1.126 -2.334 -1.710", "O 0.857 -3.404 -0.124", "H 1.970 -2.147 -0.727", "H -0.531 -1.631 -2.054", "H 3.166 1.258 -2.108", "H -1.869 0.795 2.174", "H 1.378 0.851 3.776", "H -0.360 0.555 -1.954", "H -1.234 4.029 0.082", "H -1.099 2.506 -0.673", "H 0.232 3.555 -0.558", "H -0.345 2.805 0.832", "H -2.089 -0.500 0.567", "H -2.215 0.245 -0.891", "H -0.525 -2.885 -1.158", "H -1.983 -1.392 -0.816", "H 1.144 -4.298 0.116", "H 0.671 -2.932 0.715"], "saddle 2": ["O 0.464 1.485 0.425", "Si 1.198 0.124 0.976", "O 0.401 -0.522 2.230", "O 2.724 0.399 1.484", "O 1.213 -0.920 -0.315", "Si 2.262 -1.055 -1.866", "O 3.317 0.014 -1.139", "O 1.011 -0.574 -2.818", "F 3.276 -1.270 -3.201", "F 2.363 -2.652 -1.518", "F -1.839 -1.636 1.643", "N -2.918 0.551 0.563", "O -0.564 -2.564 -0.273", "O -1.117 0.831 -1.718", "O -1.429 2.644 1.964", "H -0.152 1.972 1.032", "H -0.503 -0.927 2.084", "H 3.342 0.400 0.723", "H 4.101 0.226 -1.667", "H 0.218 -0.176 -2.394", "H -1.603 3.587 1.819", "H -2.494 0.621 -0.381", "H -2.580 1.353 1.124", "H -2.590 -0.344 1.013", "H -3.940 0.571 0.496", "H -1.160 -2.275 0.512", "H -0.212 -3.442 -0.053", "H -1.306 1.551 -2.339", "H -0.533 1.223 -1.026", "H 0.366 -1.746 -0.303", "H -1.316 2.552 2.924"], "intermediate 2": ["O 3.027 -1.352 1.584", "Si 1.731 -0.383 1.366", "O 2.176 1.184 1.115", "O 0.835 -0.460 2.695", "O 0.824 -0.880 0.055", "Si 1.268 -0.792 -1.818", "O 2.799 -0.490 -1.260", "O 0.145 0.393 -2.049", "F 1.721 -0.857 -3.430", "F 0.677 -2.310 -1.882", "F -1.665 -0.565 2.644", "N -2.416 1.282 0.865", "O -1.360 -1.979 0.496", "O -0.001 2.371 -0.153", "O -2.504 -0.448 -1.492", "H 3.614 -1.449 0.817", "H 2.867 1.329 0.449", "H -0.184 -0.478 2.692", "H 3.472 -0.345 -1.941", "H 0.039 1.077 -1.343", "H -3.070 -0.715 -2.232", "H -1.572 1.825 0.595", "H -3.165 1.913 1.164", "H -2.167 0.608 1.638", "H -2.716 0.741 0.036", "H -1.928 -1.569 -0.197", "H -1.615 -1.537 1.353", "H 0.801 2.167 0.376", "H 0.125 3.268 -0.499", "H -0.109 -1.376 0.244", "H -1.648 -0.173 -1.887"], "saddle 3": ["O 0.854 -0.344 2.791", "Si 1.687 -0.420 1.415", "O 2.935 -1.454 1.654", "O 2.252 1.094 1.063", "O 0.734 -0.898 0.163", "Si 1.233 -0.827 -2.040", "O 2.709 -0.577 -1.377", "O 0.121 0.354 -2.112", "F 1.639 -0.921 -3.625", "F 0.615 -2.310 -1.931", "F -1.653 -0.417 2.721", "N -2.297 1.387 0.870", "O -1.559 -2.006 0.635", "O 0.152 2.312 -0.271", "O -2.542 -0.383 -1.420", "H -0.165 -0.360 2.787", "H 3.505 -1.634 0.890", "H 2.916 1.137 0.355", "H 3.446 -0.471 -1.999", "H 0.109 1.066 -1.414", "H -1.687 -0.153 -1.843", "H -1.433 1.878 0.570", "H -3.009 2.066 1.154", "H -2.073 0.728 1.666", "H -2.633 0.833 0.062", "H -2.069 -1.553 -0.071", "H -1.735 -1.488 1.464", "H 0.943 2.082 0.269", "H 0.315 3.199 -0.627", "H -0.143 -1.381 0.343", "H -3.167 -0.541 -2.143"], "the products' complex": ["O 0.347 2.050 -2.097", "Si 1.643 1.383 -1.371", "O 1.922 -0.159 -1.827", "O 2.885 2.336 -1.863", "O 1.448 1.471 0.257", "Si -1.039 -2.017 -0.364", "O 0.619 -1.893 -0.266", "O -2.007 -0.657 -0.382", "F -1.735 -3.500 -0.429", "F -0.913 -2.042 -2.074", "F -1.201 -2.076 1.350", "N -1.190 1.442 1.318", "O 1.833 -0.641 1.877", "O -1.665 0.441 -2.940", "O -0.447 -0.446 3.367", "H -0.387 1.469 -2.416", "H 1.444 -0.870 -1.321", "H 3.739 2.239 -1.417", "H 1.006 -1.648 0.604", "H -2.108 -0.233 -1.259", "H -2.229 0.698 -3.686", "H -0.251 1.666 0.931", "H -0.837 -1.143 2.798", "H -1.772 2.283 1.371", "H -1.064 1.024 2.256", "H 2.665 -0.887 2.308", "H 1.158 -0.553 2.593", "H 1.716 0.711 0.838", "H -1.340 -0.457 -3.137", "H -0.613 -0.717 4.282", "H -1.628 0.725 0.698"], "saddle 4": ["O 1.938 1.369 0.986", "Si 1.765 -0.244 1.240", "O 1.043 -0.626 2.629", "O 3.289 -0.850 1.172", "O 0.898 -0.805 -0.039", "Si 1.242 -0.955 -1.987", "O 0.187 0.288 -2.226", "O 2.857 -0.786 -1.718", "F 1.462 -1.197 -3.626", "F 0.575 -2.432 -1.805", "F -1.472 -0.475 2.638", "N -2.356 1.348 0.860", "O -1.227 -1.855 0.506", "O -0.094 2.377 -0.488", "O -2.498 -0.463 -1.462", "H 2.444 1.902 1.619", "H 0.033 -0.539 2.704", "H 3.449 -1.768 1.443", "H 0.081 0.990 -1.540", "H 3.214 -0.853 -0.815", "H -3.093 -0.822 -2.137", "H -1.551 1.885 0.476", "H -2.029 0.711 1.632", "H -2.726 0.769 0.088", "H -3.080 1.986 1.201", "H -1.842 -1.480 -0.174", "H -1.459 -1.408 1.376", "H 0.025 3.243 -0.907", "H 0.700 2.228 0.075", "H -0.099 -1.322 0.211", "H -1.674 -0.213 -1.931"]}, "run_times": ["search by a learned potential (OrbMol-v2) plus a model of solvation (31 atoms): 887 s on 32 vCPUs (AMD EPYC).", "convergence of saddles, with the descents to their ends, by B3LYP-D4 in C-PCM water, in PySCF, 7 runs (31 atoms): 656 to 970 s each on 16 vCPUs (AMD EPYC, Intel Xeon).", "relaxation of the lowest candidates by B3LYP-D4 in C-PCM water, in PySCF, 6 runs (31 atoms): 285 to 850 s each on 16 vCPUs (AMD EPYC, Intel Xeon).", "vibrations by B3LYP-D4 in C-PCM water, in PySCF, 9 runs (31 atoms): 624 to 1,255 s each on 32 vCPUs (AMD EPYC, Intel Xeon).", "def2-TZVPD single points in PySCF, in four functionals in SMD water, and in ωB97M-V also in C-PCM and a vacuum, 13 runs (31 atoms): 763 to 1,101 s each on 8 vCPUs (AMD EPYC, Intel Xeon).", "search by a learned potential (OrbMol-v2) plus a model of solvation, 3 runs (14 to 17 atoms): 110 to 483 s each on 16 vCPUs (AMD EPYC, Intel Xeon).", "relaxation of the lowest candidates by B3LYP-D4 in C-PCM water, in PySCF (14 atoms): 283 s on 8 vCPUs (AMD EPYC).", "vibrations by B3LYP-D4 in C-PCM water, in PySCF, 3 runs (14 to 17 atoms): 160 to 184 s each on 16 vCPUs (AMD EPYC).", "relaxation of the lowest candidates by B3LYP-D4 in C-PCM water, in PySCF, 6 runs (2 to 17 atoms): 12 to 290 s each on 4 vCPUs (AMD EPYC).", "def2-TZVPD single points in PySCF, in four functionals in SMD water, and in ωB97M-V also in C-PCM and a vacuum, 6 runs (2 to 17 atoms): 11 to 247 s each on 4 vCPUs (AMD EPYC, Intel Xeon).", "search by a learned potential (OrbMol-v2) plus a model of solvation, 3 runs (2 to 9 atoms): 11 to 208 s each on 4 vCPUs (AMD EPYC).", "vibrations by B3LYP-D4 in C-PCM water, in PySCF, 3 runs (2 to 9 atoms): 7 to 62 s each on 4 vCPUs (AMD EPYC)."]}